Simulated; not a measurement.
{"material": "amorphous Lu₂O₃ on Ge", "family": "amorphous insulators on silicon, germanium and other cubic channels", "design": {"channel": "Ge", "host": "Lu", "guest": null, "share": 0.3, "nitrogen": 0}, "what": "one periodic stack of amorphous Lu₂O₃ and Ge(001), with two interfaces", "formula": "Lu48Ge88O88", "method": "A stack is periodic, with two abrupt interfaces on Ge(001), and has no native oxide, interlayer, hydrogen or fixed charge. The insulator has just enough extra anions to take the electrons of the faces' cut bonds. The insulator was melted and quenched between the faces by the learned potential PET-MAD, with every mass set to 25 u, under restraints that keep the channel whole, its back bonds free of anions, the anions apart and the film unpolarised. Then r²SCAN relaxed it for up to about eight steps at one k-point, with the channel's inner planes held, and lined up the two sides by the potentials at their atoms. The insulator's edges are medians over 6 cells of the glass alone, which PET-MAD quenched and r²SCAN relaxed. They are from PBE0 with 1/ε∞ of exact exchange, in one snapshot of PET-MAD's zero-point and 300 K vibrations. The channel's edges are HSE06's at r²SCAN's lattice, with the valence edge raised as spin–orbit coupling raises r²SCAN's. The code is our DFT code, but for the channel's lattice and spin–orbit shift and the glass's ε∞, which are VASP's.", "check_against_measurements": {"summary": "This method failed its check, against internal photoemission from one group on 12 channels and photoemission from seven groups on silicon. Between channels, a change in the insulator's conduction edge over the channel's valence edge was 0.68 eV off (root mean square), where 0.5 was allowed and predicting no change gives 0.70. A change of insulator was 0.69 eV off for electrons, against 0.64, and 0.87 for holes, against 0.92. Without silica, both were about twice as far off as predicting no change. Against internal photoemission, the conduction edges of insulators other than silica lay 0.5 eV too low on silicon, on average, and 0.5 eV too high on germanium. Barriers for holes were 0.7 eV too high on average, and Al₂O₃'s and HfO₂'s on silicon 0.9 to 2.3 eV too high. Nine of the alloy channels weren't compared, SiGe among them. The channel's gap, which the barrier for electrons subtracts, is unchecked, as are the density, the permittivity and the bonds.", "properties": {}}, "caveats": ["The potential feels no long-range field, and it sets where the ions near the interface end up, and so the interface's dipole. Melting eight pairs again in r²SCAN moved their mean barriers by up to 0.7 eV, and the standard errors leave that out.", "A stack has a gap if r²SCAN gives it over 0.3 eV at its one k-point. The others are averaged in, and the mean is unsound if they are the majority.", "By our own rule, a cell is partly crystallised if its cations' strongest Bragg peak is over half a perfect crystal's. Glassy ones have 0.15 to 0.4 of it, and some lie between.", "The hybrid's gaps of these glasses can miss those of real films by about 2 eV either way. Silica's is 9.9 eV against a measured 8.9 (Afanas'ev and Stesmans, 2000)."], "this_stack": {"electron_barrier_ev": 3.339, "hole_barrier_ev": 1.537, "r2scan_gap_at_one_k_point_ev": 0.218}, "mean_of_all_stacks": {"electron_barrier_ev": 2.589, "hole_barrier_ev": 2.287, "percent_with_a_gap": 80.0}, "partly_crystallised": false, "strongest_bragg_peak_of_the_cations": 0.274, "mean_atom_of_the_channel_faces": {"bonds_to_insulator_anions": 1.875, "bonds_to_insulator_cations": 0.0, "bonds_along_the_face": 0.125, "share_with_under_four_bonds": 0.0}, "largest_force_left_ev_angstrom": 0.122, "quench_ps": 13.8, "structure_from_learned_potential": {"lattice_angstrom": [[11.361, 0.0, 0.0], [0.0, 11.361, 0.0], [0.0, 0.0, 30.832]], "sites_fractional": [["Ge", 0.9966, 0.9706, 0.4561], ["Ge", 0.3308, 0.3082, 0.4684], ["Ge", 0.9678, 0.4904, 0.461], ["Ge", 0.2752, 0.7413, 0.461], ["Ge", 0.4612, 0.9707, 0.4584], ["Ge", 0.783, 0.2457, 0.4606], ["Ge", 0.4926, 0.4577, 0.4537], ["Ge", 0.7613, 0.7685, 0.4664], ["Ge", 0.1377, 0.3768, 0.4251], ["Ge", 0.3609, 0.1278, 0.4178], ["Ge", 0.1346, 0.8547, 0.4139], ["Ge", 0.3932, 0.6175, 0.4134], ["Ge", 0.6333, 0.3487, 0.4121], ["Ge", 0.8894, 0.117, 0.4113], ["Ge", 0.6193, 0.8718, 0.4169], ["Ge", 0.8608, 0.6269, 0.4145], ["Ge", 0.0123, 0.2554, 0.3709], ["Ge", 0.244, 0.9985, 0.3696], ["Ge", 0.9965, 0.7442, 0.3689], ["Ge", 0.2492, 0.501, 0.3712], ["Ge", 0.4949, 0.2373, 0.3682], ["Ge", 0.7475, 0.9988, 0.3699], ["Ge", 0.5057, 0.749, 0.3677], ["Ge", 0.7446, 0.4942, 0.3688], ["Ge", 0.125, 0.125, 0.3224], ["Ge", 0.375, 0.375, 0.3224], ["Ge", 0.125, 0.625, 0.3224], ["Ge", 0.375, 0.875, 0.3224], ["Ge", 0.625, 0.125, 0.3224], ["Ge", 0.875, 0.375, 0.3224], ["Ge", 0.625, 0.625, 0.3224], ["Ge", 0.875, 0.875, 0.3224], ["Ge", 0.0, 0.0, 0.2764], ["Ge", 0.25, 0.25, 0.2764], ["Ge", 0.0, 0.5, 0.2764], ["Ge", 0.25, 0.75, 0.2764], ["Ge", 0.5, 0.0, 0.2764], ["Ge", 0.75, 0.25, 0.2764], ["Ge", 0.5, 0.5, 0.2764], ["Ge", 0.75, 0.75, 0.2764], ["Ge", 0.125, 0.375, 0.2303], ["Ge", 0.375, 0.125, 0.2303], ["Ge", 0.125, 0.875, 0.2303], ["Ge", 0.375, 0.625, 0.2303], ["Ge", 0.625, 0.375, 0.2303], ["Ge", 0.875, 0.125, 0.2303], ["Ge", 0.625, 0.875, 0.2303], ["Ge", 0.875, 0.625, 0.2303], ["Ge", 0.0, 0.25, 0.1842], ["Ge", 0.25, 0.0, 0.1842], ["Ge", 0.0, 0.75, 0.1842], ["Ge", 0.25, 0.5, 0.1842], ["Ge", 0.5, 0.25, 0.1842], ["Ge", 0.75, 0.0, 0.1842], ["Ge", 0.5, 0.75, 0.1842], ["Ge", 0.75, 0.5, 0.1842], ["Ge", 0.125, 0.125, 0.1382], ["Ge", 0.375, 0.375, 0.1382], ["Ge", 0.125, 0.625, 0.1382], ["Ge", 0.375, 0.875, 0.1382], ["Ge", 0.625, 0.125, 0.1382], ["Ge", 0.875, 0.375, 0.1382], ["Ge", 0.625, 0.625, 0.1382], ["Ge", 0.875, 0.875, 0.1382], ["Ge", 0.0014, 0.9995, 0.0881], ["Ge", 0.245, 0.251, 0.0921], ["Ge", 0.9935, 0.5083, 0.0917], ["Ge", 0.2418, 0.7575, 0.0891], ["Ge", 0.4939, 0.007, 0.0906], ["Ge", 0.7456, 0.253, 0.0912], ["Ge", 0.4967, 0.5079, 0.0913], ["Ge", 0.7421, 0.7532, 0.0916], ["Ge", 0.1239, 0.3847, 0.0485], ["Ge", 0.3624, 0.1276, 0.0431], ["Ge", 0.1151, 0.871, 0.0353], ["Ge", 0.3761, 0.6406, 0.0448], ["Ge", 0.6145, 0.3766, 0.0462], ["Ge", 0.8743, 0.1321, 0.0446], ["Ge", 0.6145, 0.8773, 0.0453], ["Ge", 0.8592, 0.6251, 0.0443], ["Ge", 0.9874, 0.2783, 0.0008], ["Ge", 0.2629, 0.992, 0.9908], ["Ge", 0.9435, 0.7653, 0.992], ["Ge", 0.2589, 0.5018, 0.0042], ["Ge", 0.4604, 0.2848, 0.0012], ["Ge", 0.7507, 0.9951, 0.0025], ["Ge", 0.4793, 0.7768, 0.9937], ["Ge", 0.7524, 0.4798, 0.9984], ["O", 0.5731, 0.4728, 0.5009], ["O", 0.7349, 0.8903, 0.7002], ["Lu", 0.3868, 0.8822, 0.7631], ["Lu", 0.5803, 0.7049, 0.5799], ["O", 0.5903, 0.5581, 0.8676], ["O", 0.1816, 0.2603, 0.6506], ["O", 0.8633, 0.3772, 0.4795], ["O", 0.7173, 0.3211, 0.6805], ["Lu", 0.5464, 0.0713, 0.5581], ["O", 0.9169, 0.7028, 0.9399], ["O", 0.9442, 0.6353, 0.7043], ["Lu", 0.7427, 0.6434, 0.8943], ["O", 0.5241, 0.7351, 0.9422], ["O", 0.238, 0.9011, 0.622], ["O", 0.462, 0.7229, 0.6424], ["O", 0.8186, 0.5754, 0.8351], ["O", 0.3327, 0.3204, 0.8924], ["O", 0.964, 0.5562, 0.5136], ["O", 0.3757, 0.8896, 0.9731], ["Lu", 0.8243, 0.607, 0.645], ["Lu", 0.11, 0.7619, 0.6312], ["O", 0.3658, 0.402, 0.98], ["Lu", 0.2011, 0.9631, 0.5556], ["O", 0.2023, 0.8398, 0.7833], ["Lu", 0.8573, 0.27, 0.725], ["O", 0.5132, 0.3425, 0.8368], ["O", 0.8814, 0.2722, 0.5869], ["Lu", 0.6861, 0.9171, 0.8096], ["O", 0.7506, 0.0489, 0.7625], ["O", 0.0927, 0.8039, 0.5594], ["O", 0.6957, 0.0259, 0.9502], ["O", 0.5173, 0.25, 0.9504], ["Lu", 0.17, 0.0599, 0.6618], ["Lu", 0.7327, 0.2102, 0.6285], ["O", 0.1306, 0.3254, 0.8386], ["O", 0.3402, 0.19, 0.8112], ["O", 0.6614, 0.0961, 0.8434], ["O", 0.878, 0.1308, 0.8979], ["O", 0.7012, 0.8186, 0.8745], ["O", 0.9715, 0.3622, 0.6835], ["O", 0.4771, 0.9145, 0.6993], ["O", 0.9414, 0.8277, 0.7692], ["O", 0.1946, 0.6404, 0.6916], ["O", 0.1988, 0.6117, 0.6067], ["Lu", 0.6103, 0.044, 0.7118], ["Lu", 0.0343, 0.3413, 0.6199], ["O", 0.3671, 0.2968, 0.5233], ["O", 0.8504, 0.9727, 0.5732], ["Lu", 0.8036, 0.6226, 0.7588], ["O", 0.989, 0.4762, 0.9005], ["O", 0.012, 0.9038, 0.9021], ["Lu", 0.9402, 0.1181, 0.5504], ["O", 0.1361, 0.5915, 0.775], ["Lu", 0.3144, 0.5611, 0.7374], ["Lu", 0.5359, 0.6468, 0.8065], ["Lu", 0.3111, 0.3845, 0.8243], ["O", 0.6975, 0.5181, 0.9477], ["Lu", 0.3621, 0.5602, 0.6321], ["Lu", 0.0937, 0.6722, 0.9101], ["O", 0.2492, 0.7737, 0.8922], ["Lu", 0.5962, 0.4094, 0.7192], ["O", 0.0469, 0.7, 0.8454], ["Lu", 0.8345, 0.441, 0.5534], ["O", 0.9703, 0.146, 0.765], ["O", 0.2265, 0.0638, 0.9415], ["O", 0.3522, 0.8699, 0.4851], ["O", 0.9168, 0.4508, 0.7644], ["Lu", 0.5206, 0.4085, 0.9037], ["Lu", 0.7687, 0.9144, 0.6335], ["Lu", 0.5884, 0.7449, 0.6968], ["Lu", 0.0026, 0.4901, 0.83], ["O", 0.712, 0.2776, 0.7771], ["O", 0.0583, 0.0277, 0.5043], ["Lu", 0.7056, 0.4116, 0.8272], ["O", 0.3607, 0.0638, 0.5631], ["O", 0.8777, 0.3298, 0.8412], ["Lu", 0.3336, 0.2582, 0.6966], ["Lu", 0.8971, 0.9787, 0.7275], ["O", 0.4275, 0.795, 0.8291], ["Lu", 0.1623, 0.3977, 0.9103], ["O", 0.2036, 0.5332, 0.8671], ["O", 0.2161, 0.6385, 0.4956], ["O", 0.4482, 0.5786, 0.5725], ["O", 0.3934, 0.3704, 0.6141], ["O", 0.5433, 0.8897, 0.5783], ["O", 0.8494, 0.1068, 0.6752], ["Lu", 0.6091, 0.1358, 0.9068], ["Lu", 0.4206, 0.8426, 0.8971], ["O", 0.9171, 0.7648, 0.6187], ["Lu", 0.283, 0.2379, 0.5884], ["O", 0.2298, 0.3683, 0.7494], ["O", 0.6387, 0.5125, 0.7746], ["Lu", 0.5352, 0.1836, 0.7965], ["O", 0.0455, 0.2568, 0.9465], ["O", 0.9519, 0.5098, 0.6001], ["O", 0.6843, 0.3167, 0.8947], ["O", 0.8905, 0.864, 0.4783], ["O", 0.1398, 0.0673, 0.8472], ["O", 0.5263, 0.9979, 0.7778], ["Lu", 0.0565, 0.4872, 0.7217], ["Lu", 0.1539, 0.1866, 0.784], ["Lu", 0.4242, 0.9285, 0.6324], ["O", 0.6138, 0.2429, 0.5763], ["O", 0.108, 0.1007, 0.5888], ["O", 0.7955, 0.1662, 0.5079], ["O", 0.3522, 0.1078, 0.6492], ["O", 0.1786, 0.5454, 0.9584], ["O", 0.6966, 0.5168, 0.5875], ["Lu", 0.1337, 0.55, 0.5496], ["O", 0.4545, 0.0303, 0.889], ["Lu", 0.5231, 0.408, 0.5641], ["O", 0.6986, 0.5829, 0.6986], ["Lu", 0.8264, 0.9349, 0.9036], ["Lu", 0.0368, 0.8825, 0.8293], ["Lu", 0.2449, 0.6858, 0.8283], ["Lu", 0.8346, 0.1506, 0.8198], ["Lu", 0.3108, 0.136, 0.8761], ["O", 0.226, 0.1138, 0.7262], ["O", 0.862, 0.3673, 0.9826], ["O", 0.8663, 0.9637, 0.8352], ["O", 0.6675, 0.755, 0.7733], ["Lu", 0.8703, 0.324, 0.9092], ["O", 0.8615, 0.8984, 0.9795], ["O", 0.1458, 0.3678, 0.5639], ["O", 0.4243, 0.4618, 0.6959], ["Lu", 0.0578, 0.079, 0.9085], ["O", 0.4373, 0.7073, 0.7433], ["O", 0.5085, 0.2237, 0.7276], ["O", 0.5542, 0.0482, 0.4917], ["Lu", 0.0852, 0.7574, 0.735], ["O", 0.6276, 0.0502, 0.6373], ["O", 0.3721, 0.5518, 0.8035], ["O", 0.0611, 0.9014, 0.6877], ["O", 0.6944, 0.7442, 0.6321], ["Lu", 0.9107, 0.8055, 0.5513], ["O", 0.7375, 0.7316, 0.521]]}, "structure_after_r2scan": {"lattice_angstrom": [[11.361, 0.0, 0.0], [0.0, 11.361, 0.0], [0.0, 0.0, 30.832]], "sites_fractional": [["Ge", 0.9994, 0.9716, 0.4575], ["Ge", 0.3404, 0.3118, 0.4704], ["Ge", 0.97, 0.4915, 0.4609], ["Ge", 0.2761, 0.7415, 0.4622], ["Ge", 0.4646, 0.9686, 0.4606], ["Ge", 0.7896, 0.2443, 0.4613], ["Ge", 0.4986, 0.4648, 0.4546], ["Ge", 0.7679, 0.7699, 0.4684], ["Ge", 0.1406, 0.3752, 0.4255], ["Ge", 0.3646, 0.1271, 0.4184], ["Ge", 0.136, 0.8563, 0.4146], ["Ge", 0.3924, 0.6188, 0.4133], ["Ge", 0.6356, 0.3489, 0.4132], ["Ge", 0.8927, 0.1162, 0.411], ["Ge", 0.6236, 0.8713, 0.417], ["Ge", 0.8631, 0.6284, 0.4138], ["Ge", 0.0137, 0.2571, 0.3712], ["Ge", 0.2464, 0.9994, 0.3703], ["Ge", 0.9982, 0.7463, 0.3688], ["Ge", 0.2493, 0.5003, 0.3712], ["Ge", 0.4963, 0.2392, 0.3687], ["Ge", 0.7491, 0.9995, 0.3699], ["Ge", 0.5061, 0.7497, 0.3682], ["Ge", 0.7452, 0.4944, 0.3694], ["Ge", 0.125, 0.125, 0.3224], ["Ge", 0.375, 0.375, 0.3224], ["Ge", 0.125, 0.625, 0.3224], ["Ge", 0.375, 0.875, 0.3224], ["Ge", 0.625, 0.125, 0.3224], ["Ge", 0.875, 0.375, 0.3224], ["Ge", 0.625, 0.625, 0.3224], ["Ge", 0.875, 0.875, 0.3224], ["Ge", 0.0, 0.0, 0.2764], ["Ge", 0.25, 0.25, 0.2764], ["Ge", 0.0, 0.5, 0.2764], ["Ge", 0.25, 0.75, 0.2764], ["Ge", 0.5, 0.0, 0.2764], ["Ge", 0.75, 0.25, 0.2764], ["Ge", 0.5, 0.5, 0.2764], ["Ge", 0.75, 0.75, 0.2764], ["Ge", 0.125, 0.375, 0.2303], ["Ge", 0.375, 0.125, 0.2303], ["Ge", 0.125, 0.875, 0.2303], ["Ge", 0.375, 0.625, 0.2303], ["Ge", 0.625, 0.375, 0.2303], ["Ge", 0.875, 0.125, 0.2303], ["Ge", 0.625, 0.875, 0.2303], ["Ge", 0.875, 0.625, 0.2303], ["Ge", 0.0, 0.25, 0.1842], ["Ge", 0.25, 0.0, 0.1842], ["Ge", 0.0, 0.75, 0.1842], ["Ge", 0.25, 0.5, 0.1842], ["Ge", 0.5, 0.25, 0.1842], ["Ge", 0.75, 0.0, 0.1842], ["Ge", 0.5, 0.75, 0.1842], ["Ge", 0.75, 0.5, 0.1842], ["Ge", 0.125, 0.125, 0.1382], ["Ge", 0.375, 0.375, 0.1382], ["Ge", 0.125, 0.625, 0.1382], ["Ge", 0.375, 0.875, 0.1382], ["Ge", 0.625, 0.125, 0.1382], ["Ge", 0.875, 0.375, 0.1382], ["Ge", 0.625, 0.625, 0.1382], ["Ge", 0.875, 0.875, 0.1382], ["Ge", 0.9999, 0.0007, 0.0887], ["Ge", 0.2455, 0.251, 0.0929], ["Ge", 0.9948, 0.5076, 0.0931], ["Ge", 0.2417, 0.7586, 0.09], ["Ge", 0.4937, 0.0074, 0.0919], ["Ge", 0.7468, 0.2533, 0.0917], ["Ge", 0.4974, 0.5079, 0.0923], ["Ge", 0.743, 0.7529, 0.0929], ["Ge", 0.1262, 0.3861, 0.0499], ["Ge", 0.3664, 0.1307, 0.0442], ["Ge", 0.1172, 0.875, 0.0362], ["Ge", 0.3779, 0.6421, 0.0465], ["Ge", 0.6186, 0.38, 0.0472], ["Ge", 0.8751, 0.134, 0.0444], ["Ge", 0.6151, 0.8777, 0.0477], ["Ge", 0.8636, 0.6268, 0.0468], ["Ge", 0.9892, 0.2836, 0.0025], ["Ge", 0.2661, 0.9957, 0.9932], ["Ge", 0.9465, 0.7683, 0.9956], ["Ge", 0.2609, 0.5042, 0.0064], ["Ge", 0.4662, 0.287, 0.0025], ["Ge", 0.7484, 0.9952, 0.0048], ["Ge", 0.4803, 0.7803, 0.996], ["Ge", 0.7572, 0.4859, 0.0006], ["O", 0.5765, 0.4854, 0.5015], ["O", 0.739, 0.9038, 0.6948], ["Lu", 0.3949, 0.8879, 0.7645], ["Lu", 0.5884, 0.6956, 0.5825], ["O", 0.5976, 0.564, 0.8699], ["O", 0.1826, 0.2664, 0.6529], ["O", 0.8652, 0.3793, 0.4784], ["O", 0.7191, 0.3308, 0.6808], ["Lu", 0.5596, 0.0758, 0.5606], ["O", 0.9264, 0.7051, 0.9443], ["O", 0.9516, 0.6486, 0.7089], ["Lu", 0.753, 0.6453, 0.8945], ["O", 0.5267, 0.7392, 0.9453], ["O", 0.2445, 0.9054, 0.6236], ["O", 0.4698, 0.7248, 0.643], ["O", 0.825, 0.5778, 0.8352], ["O", 0.3355, 0.328, 0.8949], ["O", 0.9678, 0.5597, 0.5121], ["O", 0.3792, 0.8946, 0.9769], ["Lu", 0.8437, 0.6038, 0.6496], ["Lu", 0.1186, 0.7653, 0.6347], ["O", 0.3694, 0.404, 0.9846], ["Lu", 0.2091, 0.9631, 0.5574], ["O", 0.2106, 0.8502, 0.7865], ["Lu", 0.8669, 0.2881, 0.7234], ["O", 0.5173, 0.3484, 0.8384], ["O", 0.8878, 0.2751, 0.5854], ["Lu", 0.6959, 0.923, 0.8102], ["O", 0.7578, 0.0498, 0.7617], ["O", 0.1035, 0.8043, 0.5602], ["O", 0.6869, 0.0173, 0.9535], ["O", 0.5238, 0.255, 0.9521], ["Lu", 0.1734, 0.0652, 0.6642], ["Lu", 0.7417, 0.2199, 0.6296], ["O", 0.1358, 0.3369, 0.841], ["O", 0.3435, 0.1957, 0.8137], ["O", 0.6664, 0.1074, 0.8436], ["O", 0.8718, 0.1324, 0.91], ["O", 0.7083, 0.8203, 0.876], ["O", 0.9652, 0.3991, 0.6799], ["O", 0.4836, 0.9198, 0.7001], ["O", 0.9515, 0.8545, 0.7706], ["O", 0.2014, 0.6525, 0.6945], ["O", 0.1994, 0.6087, 0.6104], ["Lu", 0.6128, 0.0534, 0.7123], ["Lu", 0.0381, 0.3455, 0.6201], ["O", 0.3756, 0.292, 0.5245], ["O", 0.8612, 0.9685, 0.5744], ["Lu", 0.8088, 0.6238, 0.7607], ["O", 0.9891, 0.4821, 0.9021], ["O", 0.0171, 0.9093, 0.907], ["Lu", 0.9484, 0.116, 0.5526], ["O", 0.1434, 0.6007, 0.778], ["Lu", 0.3234, 0.5725, 0.7395], ["Lu", 0.5442, 0.6541, 0.8085], ["Lu", 0.3158, 0.3927, 0.8251], ["O", 0.7043, 0.5304, 0.9511], ["Lu", 0.3664, 0.5615, 0.6338], ["Lu", 0.1022, 0.6862, 0.9119], ["O", 0.2601, 0.7851, 0.8954], ["Lu", 0.6006, 0.4141, 0.7213], ["O", 0.0526, 0.7151, 0.848], ["Lu", 0.8343, 0.4428, 0.5527], ["O", 0.9748, 0.1606, 0.7639], ["O", 0.2266, 0.0695, 0.9454], ["O", 0.3568, 0.8681, 0.4861], ["O", 0.9282, 0.4549, 0.7658], ["Lu", 0.5222, 0.4139, 0.9038], ["Lu", 0.7456, 0.9104, 0.6263], ["Lu", 0.5988, 0.7481, 0.6977], ["Lu", 0.0096, 0.4982, 0.8311], ["O", 0.7169, 0.2847, 0.7759], ["O", 0.0647, 0.0289, 0.5045], ["Lu", 0.7107, 0.413, 0.8283], ["O", 0.3751, 0.0572, 0.5661], ["O", 0.8818, 0.3286, 0.8432], ["Lu", 0.3381, 0.2664, 0.6984], ["Lu", 0.9009, 0.9879, 0.722], ["O", 0.4358, 0.8033, 0.8309], ["Lu", 0.1636, 0.4063, 0.9109], ["O", 0.2068, 0.5469, 0.8706], ["O", 0.2202, 0.6381, 0.4967], ["O", 0.4475, 0.5789, 0.5733], ["O", 0.4019, 0.3702, 0.6159], ["O", 0.5777, 0.8939, 0.5852], ["O", 0.8709, 0.1355, 0.6754], ["Lu", 0.6224, 0.1419, 0.9083], ["Lu", 0.4321, 0.8521, 0.8983], ["O", 0.9294, 0.7581, 0.6201], ["Lu", 0.2903, 0.2373, 0.5912], ["O", 0.2352, 0.3732, 0.7527], ["O", 0.6429, 0.5177, 0.777], ["Lu", 0.5359, 0.1887, 0.7979], ["O", 0.0506, 0.264, 0.9497], ["O", 0.9561, 0.5136, 0.5962], ["O", 0.6884, 0.3269, 0.8977], ["O", 0.8958, 0.8641, 0.4791], ["O", 0.1403, 0.0777, 0.8503], ["O", 0.5332, 0.0033, 0.7794], ["Lu", 0.0672, 0.4985, 0.7234], ["Lu", 0.1564, 0.1973, 0.785], ["Lu", 0.4294, 0.935, 0.6339], ["O", 0.6269, 0.2487, 0.5736], ["O", 0.1174, 0.1043, 0.5888], ["O", 0.8053, 0.1608, 0.5072], ["O", 0.3544, 0.1131, 0.6507], ["O", 0.1826, 0.5513, 0.9612], ["O", 0.6915, 0.5136, 0.585], ["Lu", 0.1349, 0.5523, 0.5523], ["O", 0.4606, 0.041, 0.8929], ["Lu", 0.5276, 0.4092, 0.565], ["O", 0.7082, 0.5844, 0.7014], ["Lu", 0.831, 0.9376, 0.9071], ["Lu", 0.043, 0.897, 0.831], ["Lu", 0.2527, 0.6965, 0.8308], ["Lu", 0.8396, 0.1572, 0.8157], ["Lu", 0.3147, 0.1439, 0.8785], ["O", 0.23, 0.1221, 0.728], ["O", 0.8647, 0.3727, 0.9856], ["O", 0.8714, 0.9779, 0.8401], ["O", 0.6776, 0.7621, 0.7735], ["Lu", 0.8734, 0.3275, 0.9107], ["O", 0.86, 0.8972, 0.9844], ["O", 0.1564, 0.3715, 0.5656], ["O", 0.4259, 0.4651, 0.6982], ["Lu", 0.0582, 0.0858, 0.9115], ["O", 0.4489, 0.7133, 0.745], ["O", 0.5114, 0.2285, 0.729], ["O", 0.5611, 0.0392, 0.4941], ["Lu", 0.0912, 0.7706, 0.7384], ["O", 0.6304, 0.0675, 0.6381], ["O", 0.3786, 0.5613, 0.8064], ["O", 0.0698, 0.9072, 0.6887], ["O", 0.7055, 0.73, 0.6337], ["Lu", 0.9224, 0.7989, 0.5541], ["O", 0.7446, 0.7298, 0.5222]]}, "definitions": "The barrier for holes is the channel's valence edge less the insulator's, and that for electrons is the insulator's conduction edge less the channel's. By our own rule, the glass's valence edge passes over one filled level for every 20 anions, which in oxides usually puts it 0.2 to 0.7 eV under the highest, and with nitrogen can put it further. Its conduction edge passes over up to as many empty levels that are spread over fewer than ten atoms.", "run_times": ["r²SCAN and HSE06 on the channel's crystal in our DFT code (8 atoms): 44 s on 16 vCPUs (Intel Xeon).", "melt, quench and vibrations of the glass with PET-MAD, 6 runs (100 atoms): 776 to 1,995 s each on 4 vCPUs (AMD EPYC, Intel Xeon).", "r²SCAN relaxation of the glass in our DFT code, 6 runs (100 atoms): 135 to 831 s each on 16 vCPUs (AMD EPYC).", "levels of the glass in our DFT code, once with HSE06 and twice with dielectric-dependent PBE0, 6 runs (100 atoms): 531 to 915 s each on 16 vCPUs (AMD EPYC, Intel Xeon).", "melt and quench of the insulator on the channel with PET-MAD, 10 runs (224 atoms): 529 to 1,163 s each on 16 vCPUs (AMD EPYC, Intel Xeon).", "r²SCAN relaxation of the stack in our DFT code, 10 runs (224 atoms): 312 to 574 s each on 16 vCPUs (AMD EPYC, Intel Xeon)."]}